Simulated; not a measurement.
{"formula": "Rb3Na2ScF9", "space_group": "P-3m1", "property": "orbital make-up of the electronic states", "method": {"name": "r²SCAN, with Löwdin's projections of the states", "program": "our DFT code", "known_error": "In our tests on 61 crystals, our DFT code and VASP agreed within 0.05 eV on a centre and 1 point on a share nine times in ten, but another choice of orbitals often changes a share by 10 to 60% of itself, and typically moves a centre by 0.1 eV, or by 0.3 for an early metal's d and 0.7 for a metal's p."}, "notes": ["Our DFT code projects the states on free atoms' orbitals, made orthogonal by Löwdin's method, and our own script averages over energy, so counts and shares are approximate.", "A shell's centre is the mean energy of the middle 80% of its filled states, over all its element's atoms, and its marks are the means around their 10% and 90% points. Its count includes its share of the bonds, so a formally empty shell has one too.", "What a shell has below the lowest energy that is counted, as in the 2s bands of N, O and F, is left out, so its count can be short.", "Energies are from the Fermi level, and states are counted down to −12 eV, or −17 for Rb 4p. A shell may have gaps between its marks, so its centre is a mean and needn't be a level. Weight in a distant band can pull a mark far out, and the centre too.", "Densities of states are of both spins, and are converged to about 5%, except beside narrow peaks and in dips. Those at the Fermi level are averaged over about 0.1 eV, so beside a steep edge they take in its tail.", "The empty d shell of Rb isn't projected on, though those of Ca, Sr and Ba are. So the other atoms' figures take in part of that weight, and can read up to about a fifth higher than they would beside one of those three.", "The rest of the states lies in shells that aren't named, such as most elements' outer s, or in no orbital, as between the atoms. Most metals' empty p shells aren't projected on, so their neighbours' counts and shares take in part of that weight.", "The d shell of Sc is wide enough to take in part of the neighbours' states, so its weight in the filled states and at the Fermi level can be too high.", "These states are calculated without spin–orbit coupling, which would split Rb 4p.", "The remaining notes are on the crystal's structure and ground state.", "r²SCAN can give a metal moments that are too large, or that the real one lacks, and can choose the wrong order."], "caution": "The crystal's structure or ground state is in some doubt; see the notes after the results.", "structure": {"cell": {"a": 6.019, "c": 7.673}, "sites": [["Rb", "1a", 0, 0, 0], ["Rb", "2d", "1/3", "2/3", 0.3256], ["Na", "2d", "1/3", "2/3", 0.8125], ["Sc", "1b", 0, 0, 0.5], ["F", "3e", 0.5, 0, 0], ["F", "6i", 0.1572, 0.8428, 0.6519]], "relaxed_in": "r²SCAN", "starting_structure": "a calculated one from the Alexandria database"}, "values": {"filled_shells": {"Rb 4p": {"electrons_per_atom": 6.0, "centre_eV": -6.92, "lower_mark_eV": -7.0, "upper_mark_eV": -6.8}, "Sc 3d": {"electrons_per_atom": 1.1, "centre_eV": -1.84, "lower_mark_eV": -2.4, "upper_mark_eV": -1.5}, "F 2p": {"electrons_per_atom": 5.7, "centre_eV": -1.15, "lower_mark_eV": -2.0, "upper_mark_eV": -0.5}}, "states_at_the_fermi_level_per_eV_per_atom": 0.28, "mean_states_per_eV_per_atom_in_ranges_from_the_fermi_level": {"−1.5 to 0 eV": 1.6, "−0.3 to 0 eV": 0.18, "0 to 0.3 eV": 0.22, "0 to 1.5 eV": 0.043}, "shares_at_the_fermi_level_percent": {"F 2p": 99, "the rest": 1}, "states_at_the_fermi_level_per_eV_per_atom_of_its_element": {"Sc 3d": 0.0, "F 2p": 0.46}}, "ground_state": {"method": "r²SCAN", "program": "our DFT code", "energy_above_hull_meV_per_atom": 39, "magnetic_order": "ferromagnetic", "kind_of_order_is_decided_in_this_method": false}, "notes_on_the_results": {"notes": ["Within 1.5 eV of the Fermi level the density of states, per eV and atom and averaged over about 0.1 eV, is highest (2.49) at −0.85 eV. It stays above half of that from −1.78 to −0.33 eV, which reaches beyond those 1.5 eV. Within 1.5 eV of the Fermi level it is lowest (0.000) at the upper end of that range.", "The remaining notes are on the crystal's structure and ground state.", "The magnetic order is undecided, since the lowest states are too close to rank with confidence.", "The ground state's Fermi level lies about 0.1 eV below a gap of about 7.5 eV, with 1 hole between them for every 15 atoms. The crystal's carriers and moments are those of holes in its anions' p bands. A functional without exact exchange spreads such holes too far, and so can a hybrid on the same symmetric structure. A real crystal would probably trap them, on single anions or in bonds between two, and not be a magnetic metal."]}, "run_times": {"this_property": ["Our DFT code, r²SCAN single point with density of states (15 atoms, 245 k-points, 1,521-point k-mesh for the density of states, spin-polarised): 60 s on 16 vCPUs (Intel Xeon)."]}}